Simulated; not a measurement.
{"formula": "Rh6Cu5Sb", "space_group": "Cmmm", "property": "plasma frequency and Fermi velocity", "method": {"name": "r²SCAN", "program": "The DFT code and BoltzTraP2 26.3.1", "known_error": "In our tests on 28 metals, its plasma frequencies missed the measured ones by 13% in the median and were mostly too high, most of all in the magnets Fe and FeSn, at 1.7 and 2.6 times the measured."}, "notes": ["BoltzTraP2 interpolated the bands from 4048 irreducible k-points. The sums over the Fermi surface are at 300 K, without spin–orbit coupling. The plasma frequency is Drude's, unscreened. All electrons are taken to have one mean free path λ, which isn't calculated. Correlations that make electrons heavier are left out.", "These are the figures of the magnetic order that is given, and can change much with that order.", "The remaining notes are on the crystal's structure and ground state.", "The magnetic orders were compared without spin–orbit coupling, which is strong on Rh, and can change which is lowest."], "caution": "The crystal's structure or ground state is in some doubt; see the notes after the results.", "values": {"plasma_frequency_eV": 4.28, "rms_fermi_velocity_1e5_m_per_s": 3.05, "resistivity_times_mean_free_path_1e-16_ohm_m2": 10.3, "lowest_plasma_frequency_eV": 4.09, "highest_plasma_frequency_eV": 4.47, "resistivity_times_mean_free_path_along_best_axis_1e-16_ohm_m2": 9.29, "resistivity_times_mean_free_path_along_worst_axis_1e-16_ohm_m2": 12.0, "spin_polarisation_of_current_percent": 37}, "structure": {"cell": {"a": 4.233, "b": 12.692, "c": 5.971}, "sites": [["Rh", "4k", 0, 0, 0.2481], ["Rh", "8n", 0, 0.3311, 0.2429], ["Cu", "2b", 0.5, 0, 0], ["Cu", "4i", 0, 0.1636, 0], ["Cu", "4j", 0, 0.1723, 0.5], ["Sb", "2c", 0.5, 0, 0.5]], "relaxed_in": "r²SCAN", "starting_structure": "a calculated one from the Alexandria database"}, "ground_state": {"method": "r²SCAN", "program": "dft", "energy_above_hull_meV_per_atom": 80, "magnetic_order": "ferromagnetic"}, "notes_on_the_results": {"notes": ["The plasma frequency is 4.47 eV along a, 4.28 along c and 4.09 along b, with a root mean square of 4.28.", "The resistivity times λ is 9.29 × 10⁻¹⁶ Ω m² along a, 9.93 along c and 12.0 along b, with a harmonic mean of 10.3.", "The mean plasma frequency is 3.55 eV for the majority spin and 2.40 eV for the minority spin, which add in squares. In these sums the two spins have 0.30 and 0.71 states per eV and atom, with root-mean-square velocities of 4.64 and 2.04 × 10⁵ m/s. With one relaxation time, the current's spin polarisation is 37%, in favour of the majority spin.", "The remaining notes are on the crystal's structure and ground state.", "DFT often gives a metal weak moments that the real one lacks, so this one's may not be real."]}, "run_times": {"this_property": ["r²SCAN single point with band energies, 24 runs (12 atoms, 540 k-points, spin-polarised): from 36 s (bands at 99 k-points) to 86 s (bands at 320 k-points) on 16 vCPUs (Intel Xeon), summing to 21 min.", "BoltzTraP2, band interpolation and Boltzmann transport, 4 runs (12 atoms, 23 bands): from 9 s (99 irreducible k-points) to 24 s (1,530 irreducible k-points) on 4 vCPUs (Intel Xeon), summing to 56 s.", "BoltzTraP2, band interpolation and Boltzmann transport (12 atoms, 23 bands, 4,048 irreducible k-points): 40 s on 32 vCPUs (AMD EPYC).", "Together these used 6.1 vCPU-hours."]}}